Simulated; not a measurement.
{"series": "Interstitial O at the Lomer edge dislocation in diamond-cubic elements", "what_changes": "the host", "about": "These values are gathered from the members' own records, and the series may have further members that aren't given here. A pair of members is compared in the methods that have both. The methods disagree on it if two put it in opposite orders, each by more than any stated margin, and it's otherwise too close to tell if one is within that margin. Signs are counted likewise. A percentage is null where the mean size is within the margin. Agreement between methods doesn't show that they're right.", "quantities": [{"quantity": "the binding energy at the best place found, with the Fermi level at mid-gap unless a note says otherwise, in eV (positive for attraction)", "methods_and_checks": ["Plane-wave PAW DFT, on periodic arrays of dislocations 1 to 4 nm apart. r²SCAN relaxed the structures, and the other methods are single points. This kind of calculation missed its small check against measurements. In Si, r²SCAN binds neutral O 44% and neutral B 90% more strongly than measured, and neutral Au 53% more weakly, though measurements average over sites. A weaker check of sites, mostly against images of nitride alloys, passed with 9 of 10: in eight cases in GaN, AlN and diamond (four from one experiment) r²SCAN puts the solute on the observed side of the core, as its size alone would, and in GaN it picks the dislocation that gathers more Al, but not the one that gathers more Mg. Binding energies in other hosts, and the charge levels, are unchecked."], "members": [{"member": "diamond", "note": "Its record lists doubts.", "r²SCAN": 7.87, "HSE06": 7.82, "dielectric-dependent r²SCAN hybrid": 7.95}, {"member": "Si", "note": "Its record lists doubts.", "r²SCAN": 1.5, "HSE06": 1.53, "dielectric-dependent r²SCAN hybrid": 1.53}, {"member": "Ge", "note": "Its Fermi level is 12% of the way up the gap. In r²SCAN the clean cell would itself take up charge at that Fermi level, so the neutral line isn't the true reference there. Its record lists other doubts.", "r²SCAN": 1.25, "HSE06": 1.31, "dielectric-dependent r²SCAN hybrid": 1.28}], "agreement": {"margin": 0.03, "all methods": {"on_each_member's_sign": {"agree": 3, "disagree": 0}, "on_each_pair's_order": {"agree": 3, "disagree": 0}}, "HSE06 against r²SCAN": {"on_each_member's_sign": {"agree": 3, "disagree": 0}, "on_each_pair's_order": {"agree": 3, "disagree": 0}, "mean_difference": 0.0133, "mean_absolute_difference_as_percent_of_the_mean_size": 1.3, "mean_absolute_difference_in_changes_between_members_as_percent_of_their_mean_size": 1.7}, "dielectric-dependent r²SCAN hybrid against r²SCAN": {"on_each_member's_sign": {"agree": 3, "disagree": 0}, "on_each_pair's_order": {"agree": 3, "disagree": 0}, "mean_difference": 0.0467, "mean_absolute_difference_as_percent_of_the_mean_size": 1.3, "mean_absolute_difference_in_changes_between_members_as_percent_of_their_mean_size": 0.8}}}]}